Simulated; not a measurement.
{"formula": "Sr2CuAgAs2", "space_group": "P-6m2", "property": "surface energy and band edges", "of": {"face": "(0 0 0 1)", "terminations": ["half a plane of Sr, with CuAs at 2.09 Å beneath it as cut", "half a plane of Sr, with AgAs at 2.14 Å beneath it as cut"]}, "method": {"name": "r²SCAN on a slab, with HSE06 for the band edges that are marked so", "program": "dft", "known_error": "In our tests on ten faces, ionisation energies were on average 0.4 eV off in HSE06 and 0.8 in r²SCAN, and up to 1.1 and 1.7 too low (MgO), and seven faces' affinities 0.3 and 0.4 eV off on average, and up to 0.9 and 1.2; the surface energy is untested."}, "notes": ["The band edges given are the crystal's own.", "The surface stress is rough: in our test on one face of a metal, it went from 0.8 to 1.9 N/m with the mesh and the thickness.", "The cut leaves half of one plane on each side, and a face that ends in a whole plane can have very different values.", "The slab's two sides differ, so its energy and stress are their means, and any pair of numbers is in the order of the terminations.", "The slab is bare and stoichiometric. A learned potential (PET-OMat) chose its cut and starting positions, from which r²SCAN relaxed it, with its middle held. A reconstruction may have been missed."], "caution": "Some of these results are doubtful; see the notes after them.", "values": {"mean_surface_energy_J_per_m2": 0.98, "ionisation_energy_eV": [1.48, 1.49], "electron_affinity_eV": [1.27, 1.28], "ionisation_energy_hse06_eV": [1.42, 1.38], "electron_affinity_hse06_eV": [0.84, 0.8], "work_function_eV": [1.75, 1.76], "mean_tensile_surface_stress_averaged_over_directions_N_per_m": 0.3, "outer_atoms_move_out_from_slab_middle_A": [{"Sr": -0.38}, {"Sr": -0.36}]}, "structure": {"cell": {"a": 4.407, "c": 8.458}, "sites": [["Sr", "2g", 0, 0, 0.2474], ["Cu", "1c", "1/3", "2/3", 0], ["Ag", "1f", "2/3", "1/3", 0.5], ["As", "1d", "1/3", "2/3", 0.5], ["As", "1e", "2/3", "1/3", 0]], "relaxed_in": "r²SCAN", "starting_structure": "a calculated one from the Open Quantum Materials Database", "slab": {"atoms": 36, "thickness_A": 25.4, "surface_cell": {"a": 4.41, "b": 7.63, "gamma": 90.0}}}, "ground_state": {"method": "r²SCAN", "program": "dft", "energy_above_hull_meV_per_atom": 26, "magnetic_order": "none"}, "notes_on_the_results": {"notes": ["Those differ slightly, which adds to the error of any difference between the runs, and can by itself fail a check.", "The ionisation energy lies outside the usual range, so it may be wrong.", "The slab has no gap, because its faces have states of their own or charge passes between them. Moments or a larger reconstruction could open a gap and lower the energy.", "In the slab's middle the Fermi level lies 0.3 eV under the crystal's gap. In a thick crystal, charge would pass between the face and the inside and bend the bands, so the ionisation energy and the affinity may be too low by about as much.", "HSE06 was run on a mesh that is coarse for a slab with no gap, so its band edges are less sure.", "The cut breaks 17.8 Sr–As (3.29 to 3.32 Å) bonds per nm², besides 8.9 Sr–Cu (3.29 Å) contacts, for the two new faces together.", "The remaining notes are on the crystal's structure and ground state.", "In r²SCAN, a gap as narrow as this crystal's is often half the real one, or less."]}, "run_times": {"this_property": ["The learned potential PET-OMat, first guess at the structure, which DFT may not use (6 atoms): 8 s on 4 vCPUs (AMD EPYC).", "The learned potential PET-OMat, screening and relaxations of candidate slabs, 3 runs (at most 128 atoms): from 21 s (1 face) to 4.1 min (13 faces) on 16 vCPUs (AMD EPYC), summing to 5.8 min.", "r²SCAN relaxation in a fixed cell, 4 runs (cell with vacuum): from 27 s (42 atoms, 6 k-points, 5 steps) to 1.9 min (66 atoms, 6 k-points, 5 steps) on 16 vCPUs, summing to 4.5 min.", "r²SCAN single point, 8 runs: from 30 s (42 atoms, 6 k-points, cell with vacuum) to 2.5 min (42 atoms, 65 k-points, cell with vacuum) on 16 vCPUs (Intel Xeon), summing to 10 min.", "r²SCAN single point, 5 runs: from 45 s (6 atoms, 252 k-points) to 3.0 min (6 atoms, 1,495 k-points) on 4 vCPUs, summing to 6.5 min.", "r²SCAN single point with band energies, 2 runs (cell with vacuum): 3.1 min (42 atoms, 21 k-points, bands at 21 k-points) and 4.3 min (66 atoms, 12 k-points, bands at 14 k-points) on 16 vCPUs (Intel Xeon).", "r²SCAN single point with band energies, 2 runs (6 atoms, bands at 1 k-point): 12 s (144 k-points) and 12 s (196 k-points) on 4 vCPUs (Intel Xeon).", "HSE06 single point, 3 runs: from 25 s (6 atoms, 144 k-points) to 5.6 min (42 atoms, 6 k-points, cell with vacuum) on 16 vCPUs (Intel Xeon), summing to 10 min.", "HSE06 single point with band energies (6 atoms, 144 k-points, bands at 3 k-points): 29 s on 16 vCPUs (AMD EPYC).", "r²SCAN single point, 4 runs (cell with vacuum): from 90 s (24 atoms, 104 k-points) to 17 min (36 atoms, 104 k-points) on 16 vCPUs, summing to 27 min.", "r²SCAN single point (24 atoms, 15 k-points, cell with vacuum): 2.4 min on 4 vCPUs (Intel Xeon).", "r²SCAN relaxation in a fixed cell, 3 runs (cell with vacuum): from 5.1 min (24 atoms, 15 k-points, 4 steps) to 9.0 min (36 atoms, 45 k-points, 5 steps) on 16 vCPUs, summing to 19 min.", "HSE06 single point (24 atoms, 15 k-points, cell with vacuum): 8.0 min on 16 vCPUs (Intel Xeon).", "Together these used 25 vCPU-hours.", "These runs were for 3 cuts of its faces together."]}}